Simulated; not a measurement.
{"formula": "YNiSb", "space_group": "F-43m", "property": "relaxed structure and ground state", "method": {"name": "revPBE", "program": "dft", "in_general": "The crystal is relaxed with density functional theory in a plane-wave PAW code, using revPBE, a GGA functional, with spin. DFT starts from a learned potential's guess (PET-MAD or PET-OMat) where that lies near the starting structure, and from the starting structure too where the guess goes far. A few collinear magnetic orders are tried wherever a moment survives, and the relaxation keeps the starting symmetry unless such an order lowers it. All this is at 0 K, for perfectly ordered crystals, without zero-point energy, spin–orbit coupling, a Hubbard U or long-range dispersion forces."}, "values": {"volume_Å3_per_atom": 21.89, "density_g_per_cm3": 6.81, "formation_energy_eV_per_atom": -0.889, "band_gap_eV": 0.3, "least_direct_gap_eV": 1.13, "magnetic_order": "none"}, "structure": {"cell": {"a": 6.404}, "sites": [["Y", "4a", 0, 0, 0], ["Ni", "4c", 0.25, 0.25, 0.25], ["Sb", "4b", 0.5, 0.5, 0.5]], "relaxed_in": "revPBE", "starting_structure": "a measured one from the Crystallography Open Database", "before_relaxation": {"space_group": "F-43m", "cell": {"a": 6.312}, "sites": [["Y", "4a", 0, 0, 0], ["Ni", "4c", 0.25, 0.25, 0.25], ["Sb", "4b", 0.5, 0.5, 0.5]]}}, "measured": ["Measured at an unlisted temperature: a = 6.312 Å (Proc. Rare Earth Res. Conf., 11th 2, 642, 1974; COD 1523479). The relaxed volume is 4.4% larger."], "notes_on_the_results": {"notes": ["Relaxed YNiSb: space group F-43m, 3 atoms in the primitive cell, 21.89 Å³ per atom, 6.81 g/cm³", "Neighbours: Y has 4 Ni at 2.77 Å and 6 Sb at 3.20 Å. Ni has 4 Sb at 2.77 Å and 4 Y at 2.77 Å. Sb has 4 Ni at 2.77 Å and 6 Y at 3.20 Å.", "Formation energy: −0.889 eV per atom, from hcp Y (space group P6_3/mmc), ferromagnetic fcc Ni (space group Fm-3m) and rhombohedral Sb (space group R-3m).", "Magnetism: no moments survive from a start with parallel spins.", "Band gap (revPBE): 0.30 eV, indirect, from Γ to X. The least direct gap is 1.13 eV, at a point near k = (0.14, 0.04, 0.01). Here k is in the reciprocal axes of the conventional cell."]}, "run_times": {"this_calculation": ["revPBE single point, 4 runs (3 atoms): from 1 s (8×8×8 k-mesh) to 4 s (5×5×5 k-mesh, spin-polarised) on 4 vCPUs, summing to 8 s.", "revPBE relaxation (3 atoms, 7×7×7 k-mesh, 5 steps): 4 s on 4 vCPUs (AMD EPYC).", "revPBE single point with band energies, 3 runs (3 atoms, 7×7×7 k-mesh): from 2 s (bands at 11 k-points) to 4 s (bands at 72 k-points) on 4 vCPUs, summing to 9 s.", "Together these used 84 vCPU-seconds."]}}